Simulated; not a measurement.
{"formula": "Hg3CdS4", "space_group": "I-42m", "property": "point defect", "of": {"defect": "Cd on Hg's site", "site": ["Hg", "4d", 0, 0.5, 0.25]}, "method": {"name": "HSE06 supercell at one k-point, with the atoms held where r²SCAN+rVV10 left them after a search in PBEsol, and corrected for its size", "program": "VASP 6.6.1, with our DFT code for the band gap and the permittivities, and pydefect 0.10.1 for the correction", "known_error": "This sort of defect wasn't checked systematically, but donors' levels deeper than 0.1 eV were 0.3 eV from measured ones on average, and anion vacancies' 0.5 eV."}, "notes": ["Charges from +2 to −2 were calculated, in a supercell of 48 atoms whose images lie 11.0 Å apart. There, at one mean-value k-point, away from Γ, VASP relaxed 15 defect structures with PBEsol, and then, with r²SCAN+rVV10, the best at each charge that the defect held. A relaxation stops, often at its first step in the second functional, once it is predicted to gain under 4 meV more in the first or 8 meV in the second, and that gain is counted. One that runs out of steps may have up to 50 meV left. The size correction (after Kumagai and Oba) uses a static permittivity of 18.3 to 18.4 by axis, from our DFT code's perturbation theory with r²SCAN. That functional gives this crystal a direct gap of only 0.24 eV, so the permittivity is a rough one, from a coarse k-mesh that avoids the points of high symmetry. Of two sites it is on the one that is lowest at a charge of 0, by 0.00 eV in PBEsol. Its other charges were started only there, and on another site its levels may differ.", "An electron that might trap itself beside it wasn't sought. Only the nearest neighbours are listed, so longer bonds may be left out.", "The remaining notes are on the crystal's structure and ground state.", "The ground state's two gaps alone don't show whether spin–orbit coupling has inverted the bands."], "caution": "The crystal's structure or ground state is in some doubt; see the notes after the results.", "structure": {"cell": {"a": 5.883, "c": 11.767}, "sites": [["Hg", "2a", 0, 0, 0], ["Hg", "4d", 0, 0.5, 0.25], ["Cd", "2b", 0, 0, 0.5], ["S", "8i", 0.2484, 0.2484, 0.3758]], "relaxed_in": "r²SCAN+rVV10", "starting_structure": "a calculated one from the Alexandria database"}, "values": {"host_band_gap_eV": 0.82, "stable_charges": [0], "transition_levels": []}, "ground_state": {"method": "r²SCAN+rVV10", "program": "our DFT code", "energy_above_hull_meV_per_atom": 35, "magnetic_order": "none"}, "notes_on_the_results": {"notes": ["VASP then ran HSE06 on two of the defect's structures and on the perfect cell, with the atoms held. Those are the states that were stable in r²SCAN or might become so, and the hybrid hasn't tested any other charge. The valence-band top is the perfect cell's highest level, moved by r²SCAN's step from its k-point to the true top, and the gap of 0.8 eV is HSE06's by our DFT code. These values leave out spin–orbit coupling, which narrows the ground state's gap by 0.05 eV.", "The defect is neutral at every Fermi level, with no level found in the gap. No positive state was found to be stable in the gap (though the crossing (+2/0) lies only 0.10 eV inside the valence band). No negative state was found to be stable in the gap.", "Counting from the valence-band top, the study from r²SCAN+rVV10's energies, in the same gap, has no level in the gap.", "At a charge of 0, it has 4 S at 2.53 Å, where Hg had 4 S at 2.55 Å.", "The remaining notes are on the crystal's structure and ground state.", "In r²SCAN+rVV10, a gap as narrow as this crystal's is often half the real one, or less."]}, "run_times": {"this_property": ["Our DFT code, r²SCAN single point, 2 runs (8 atoms): 7 s (200 k-points) and 10 s (75 k-points) on 4 vCPUs.", "Our DFT code, r²SCAN single point with band energies, 3 runs (8 atoms): from 7 s (147 k-points, bands at 3 k-points) to 22 s (147 k-points, bands at 70 k-points) on 4 vCPUs, summing to 37 s.", "Our DFT code, HSE06 single point (8 atoms, 75 k-points): 35 s on 16 vCPUs (AMD EPYC).", "Our DFT code, HSE06 single point with band energies (8 atoms, 75 k-points, bands at 3 k-points): 58 s on 16 vCPUs (AMD EPYC).", "Our DFT code, r²SCAN DFPT permittivity and Born charges with their ground state (8 atoms, 75 k-points): 9.1 min on 4 vCPUs (AMD EPYC).", "Our DFT code, r²SCAN DFPT Γ-point phonons with their ground state (8 atoms, 75 k-points): 7.1 min on 16 vCPUs (AMD EPYC).", "pydefect, finite-size charge corrections, 14 runs: 2 to 3 s each on 4 vCPUs, summing to 30 s.", "Its runs, timed or not, include those on the perfect crystal, and the semilocal search for the defect's structures."]}}